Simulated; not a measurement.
{"formula": "C22H18CuN10O14S4", "space_group": "P-1", "property": "orbital make-up of the electronic states", "method": {"name": "r²SCAN+rVV10, with Löwdin's projections of the states", "program": "our DFT code", "known_error": "In our tests on 61 crystals, our DFT code and VASP agreed within 0.05 eV on a centre and 1 point on a share nine times in ten, but another choice of orbitals often changes a share by 10 to 60% of itself, and typically moves a centre by 0.1 eV, or by 0.3 for an early metal's d and 0.7 for a metal's p."}, "notes": ["Our DFT code projects the states on free atoms' orbitals, made orthogonal by Löwdin's method, and our own script averages over energy, so counts and shares are approximate.", "A shell's centre is the mean energy of the middle 80% of its filled states, over all its element's atoms, and its marks are the means around their 10% and 90% points. Its count includes its share of the bonds, so a formally empty shell has one too.", "What a shell has below the lowest energy that is counted, as in the 2s bands of N, O and F, is left out, so its count can be short.", "Energies are from the valence-band top, and states are counted down to −12 eV. A shell may have gaps between its marks, so its centre is a mean and needn't be a level. Weight in a distant band can pull a mark far out, and the centre too.", "The shares of the highest filled and the lowest empty state are means over any states that are degenerate with them. Those within 0.3 eV can differ, since a flatter band nearby can outweigh that state.", "The rest of the states lies in shells that aren't named, such as most elements' outer s, or in no orbital, as between the atoms. Most metals' empty p shells aren't projected on, so their neighbours' counts and shares take in part of that weight.", "The remaining notes are on the crystal's structure and ground state.", "Without a U, the gap in r²SCAN+rVV10 of a compound with moments on an open d shell can be several times too narrow.", "r²SCAN+rVV10 can choose the wrong magnetic order, or give one to a crystal that really has none."], "caution": "The crystal's structure or ground state is in some doubt; see the notes after the results.", "values": {"filled_shells": {"Cu 3d": {"electrons_per_atom": 9.2, "centre_eV": -2.32, "lower_mark_eV": -4.7, "upper_mark_eV": -0.8}, "C 2p": {"electrons_per_atom": 2.6, "centre_eV": -5.17, "lower_mark_eV": -9.0, "upper_mark_eV": -1.8}, "O 2p": {"electrons_per_atom": 4.4, "centre_eV": -3.93, "lower_mark_eV": -8.6, "upper_mark_eV": -1.4}, "N 2p": {"electrons_per_atom": 2.4, "centre_eV": -6.4, "lower_mark_eV": -9.6, "upper_mark_eV": -1.6}, "H 1s": {"electrons_per_atom": 0.6, "centre_eV": -5.21, "lower_mark_eV": -9.1, "upper_mark_eV": -2.3}, "S 3p": {"electrons_per_atom": 3.8, "centre_eV": -3.26, "lower_mark_eV": -7.6, "upper_mark_eV": -0.2}}, "shares_within_0.3_eV_of_the_valence_band_top_percent": {"S 3p": 48, "N 2p": 19, "C 2p": 13, "O 2p": 8, "Cu 3d": 6, "H 1s": 3, "the rest": 3}, "shares_within_0.3_eV_of_the_conduction_band_bottom_percent": {"O 2p": 29, "C 2p": 24, "Cu 3d": 22, "N 2p": 17, "S 3p": 1, "the rest": 6}, "shares_of_the_highest_filled_state_percent": {"S 3p": 63, "N 2p": 17, "C 2p": 13, "H 1s": 2, "O 2p": 2, "Cu 3d": 2, "the rest": 1}, "shares_of_the_lowest_empty_state_percent": {"Cu 3d": 53, "O 2p": 16, "N 2p": 11, "C 2p": 6, "S 3p": 3, "the rest": 10}, "other_spins_edge_below_the_valence_band_top_eV": 0.0, "other_spins_edge_above_the_conduction_band_bottom_eV": 0.24, "top_and_bottom_have_opposite_spins": false}, "structure": {"cell": {"a": 8.105, "b": 9.682, "c": 10.518, "alpha": 110.34, "beta": 100.06, "gamma": 99.56}, "sites": [["Cu", "1a", 0, 0, 0], ["C", "2i", 0.0411, 0.4545, 0.7845], ["C", "2i", 0.0738, 0.2835, 0.9566], ["C", "2i", 0.0779, 0.7496, 0.1544], ["C", "2i", 0.0908, 0.669, 0.2397], ["C", "2i", 0.1093, 0.1784, 0.4189], ["C", "2i", 0.1567, 0.9614, 0.7574], ["C", "2i", 0.1883, 0.4994, 0.8935], ["C", "2i", 0.2042, 0.4142, 0.9734], ["C", "2i", 0.3348, 0.0383, 0.8443], ["C", "2i", 0.4602, 0.2959, 0.501], ["C", "2i", 0.4832, 0.4205, 0.4443], ["O", "2i", 0.0966, 0.2131, 0.0366], ["O", "2i", 0.1076, 0.5013, 0.398], ["O", "2i", 0.1462, 0.6473, 0.7197], ["O", "2i", 0.2466, 0.9091, 0.0821], ["O", "2i", 0.3397, 0.9118, 0.2894], ["O", "2i", 0.4291, 0.602, 0.1404], ["O", "2i", 0.4244, 0.3687, 0.1131], ["N", "2i", 0.0219, 0.9339, 0.8057], ["N", "2i", 0.0255, 0.5396, 0.6957], ["N", "2i", 0.1291, 0.1462, 0.2922], ["N", "2i", 0.231, 0.8651, 0.1776], ["N", "2i", 0.363, 0.4637, 0.0835], ["H", "2i", 0.2063, 0.7009, 0.3225], ["H", "2i", 0.2901, 0.5971, 0.9119], ["H", "2i", 0.3346, 0.0873, 0.9544], ["H", "2i", 0.3929, 0.1277, 0.8134], ["H", "2i", 0.4155, 0.957, 0.8303], ["H", "2i", 0.3704, 0.3981, 0.3596], ["H", "2i", 0.4065, 0.5894, 0.6027], ["H", "2i", 0.4531, 0.1848, 0.4225], ["H", "2i", 0.4346, 0.679, 0.4077], ["S", "2i", 0.1018, 0.8905, 0.5772], ["S", "2i", 0.2712, 0.2731, 0.5715]], "relaxed_in": "r²SCAN+rVV10", "starting_structure": "a measured one from the Crystallography Open Database"}, "ground_state": {"method": "r²SCAN+rVV10", "program": "our DFT code", "energy_above_hull_meV_per_atom": 519, "magnetic_order": "ferromagnetic", "kind_of_order_is_decided_in_this_method": false}, "notes_on_the_results": {"notes": ["The remaining notes are on the crystal's structure and ground state.", "Its volume ends 7% smaller than in the measured structure from which it began. The calculation leaves out thermal and zero-point expansion.", "The magnetic order is undecided, since the lowest states are too close to rank with confidence. The spins lie 8.1 Å or more apart and hardly couple, so they would be paramagnetic at all but the lowest temperatures."]}, "run_times": {"this_property": ["Our DFT code, r²SCAN+rVV10 single point with density of states (69 atoms, 36 k-points, 294-point k-mesh for the density of states, spin-polarised): 7.9 min on 16 vCPUs (AMD EPYC)."]}}